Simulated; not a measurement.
{"formula": "TiV3Se8", "space_group": "R-3m", "property": "magnetic ground state among collinear orders", "method": {"name": "r²SCAN+rVV10", "program": "dft", "known_error": "On metals of V to Ni other than oxides and halides in our tests, it told rightly whether a magnet has a net moment or is an antiferromagnet in 82 of 96, made strong magnets' net moments 14% too large on average, and gave moments to 13 of 22 that have no magnetic order. Its competing phases and elements may have used any of our builds. Put on one zero, their energies agreed within 0.13 meV per atom in nine of ten, but about one magnetic run in fifty ended in another state."}, "notes": ["The moments are spins alone, and a site's is that within a sphere whose radius is about 0.4 of its atom's shortest bond.", "A label such as Se1 counts that element's sites, in the structure's order.", "The polarisation is averaged over about 0.1 eV.", "Moments that are too large can reverse the polarisation's sign, as they do in iron.", "In our tests, without rVV10, r²SCAN made most magnetic metals' net moments too large, a few by over half. A weak moment can be several times too large, and even a large one may not be real.", "Without a U, r²SCAN+rVV10 can turn an insulating sulfide or selenide with moments into a metal, as r²SCAN did GaV₄S₈ in our tests, though most such metals had no gap in HSE06 either."], "caution": "Some of these results are doubtful; see the notes after them.", "structure": {"cell": {"a": 6.841, "c": 18.95}, "sites": [["Ti", "3a", 0, 0, 0], ["V", "9e", 0.5, 0, 0], ["Se", "6c", 0, 0, 0.2529], ["Se", "18h", 0.1653, 0.8347, 0.5846]], "relaxed_in": "r²SCAN+rVV10", "starting_structure": "a calculated one from the Alexandria database"}, "values": {"magnetic_order": "ferromagnetic", "kind_of_order_is_decided_in_this_method": false, "net_moment_μB_per_formula_unit": 3.53, "magnetisation_T": 0.16, "site_moments_μB": {"Ti": 0.17, "V": 1.27, "Se1": -0.13, "Se2": -0.09}, "spin_polarisation_at_fermi_level_percent": 56, "list_of_orders": [{"order": "parallel spins", "energy_meV_per_magnetic_atom": 0}, {"order": "spins opposed in none of the V–V pairs at 3.42 Å and all at 6.61 Å", "energy_meV_per_magnetic_atom": 3.5}, {"order": "spins opposed in 2/3 of the V–V pairs at 3.42 Å and 1/3 at 6.61 Å", "energy_meV_per_magnetic_atom": 62}, {"order": "spins opposed in 2/3 of the V–V pairs at 3.42 Å and 2/3 at 6.61 Å", "energy_meV_per_magnetic_atom": 62}]}, "ground_state": {"method": "r²SCAN+rVV10", "program": "dft", "energy_above_hull_meV_per_atom": 16}, "notes_on_the_results": {"notes": ["By their coarse meshes of k-points, the list's energies can be several meV off.", "The magnetic order is undecided, since the lowest states are too close to rank with confidence. One of them has opposed spins and no net moment, and the values are for another.", "This is the lowest state found from 14 collinear starts. The list's distances and energies, per V, are from rougher runs with fewer k-points, on the structure relaxed from parallel spins. With the two compared states relaxed and with the full k-points, the best other state lies 2.9 meV per V higher. The list leaves out further states, from +72 up."]}}